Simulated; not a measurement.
{"formula": "VFe2Co", "space_group": "P4/mmm", "property": "Bader charges", "method": {"name": "r²SCAN, with Bader's analysis of the density", "program": "our DFT code", "known_error": "In our tests on over 100 crystals, our DFT code's and VASP's mean charges of an element differed by 0.01 e in the median, and by about 0.3 e at most, in perchlorates, where our DFT code's match a calculation with all the electrons."}, "notes": ["A Bader charge is not an oxidation state: in a salt it's usually smaller, and in an alloy it also counts how the atoms share the space.", "Our own script averages the atoms' charges, and gives any maximum of the density on a bond between two like atoms of a non-metal or metalloid to those atoms.", "Electrons between the atoms, as in an electride, count as an atom's unless the density has a maximum there.", "The remaining notes are on the crystal's structure and ground state.", "r²SCAN puts the magnetic metals Cr, Fe and Co too low in energy beside many of their compounds, so one that has been made can seem unstable, most of all where that element is among its competing phases.", "r²SCAN can give a metal moments that are too large, or that the real one lacks, and can choose the wrong order."], "caution": "The crystal's structure or ground state is in some doubt; see the notes after the results.", "values": {"mean_charges_e": {"V": 0.82, "Fe": -0.23, "Co": -0.36}, "mean_basin_volumes_Å3": {"V": 10.3, "Fe": 12.5, "Co": 12.6}}, "structure": {"cell": {"a": 4.049, "c": 2.924}, "sites": [["V", "1a", 0, 0, 0], ["Fe", "2e", 0, 0.5, 0.5], ["Co", "1c", 0.5, 0.5, 0]], "relaxed_in": "r²SCAN", "starting_structure": "a calculated one from the Alexandria database"}, "ground_state": {"method": "r²SCAN", "program": "our DFT code", "energy_above_hull_meV_per_atom": 82, "magnetic_order": "ferrimagnetic"}, "notes_on_the_results": {"notes": ["The remaining notes are on the crystal's structure and ground state.", "The crystal's relaxation moved far from the starting structure."]}, "run_times": {"this_property": ["Our DFT code, r²SCAN single point with Bader charges (4 atoms, 4,320 k-points, spin-polarised): 92 s on 4 vCPUs (AMD EPYC)."]}}